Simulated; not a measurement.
{"formula": "Ir2Cu3Zn4", "space_group": "C2/m", "property": "Bader charges", "method": {"name": "r²SCAN, with Bader's analysis of the density", "program": "our DFT code", "known_error": "In our tests on over 100 crystals, our DFT code's and VASP's mean charges of an element differed by 0.01 e in the median, and by about 0.3 e at most, in perchlorates, where our DFT code's match a calculation with all the electrons."}, "notes": ["Sites are numbered by element in the order of the structure's list, and are given only where an element's atoms differ by 0.05 e or more.", "A Bader charge is not an oxidation state: in a salt it's usually smaller, and in an alloy it also counts how the atoms share the space.", "Our own script averages the atoms' charges, and gives any maximum of the density on a bond between two like atoms of a non-metal or metalloid to those atoms.", "Electrons between the atoms, as in an electride, count as an atom's unless the density has a maximum there.", "The values leave out spin–orbit coupling."], "structure": {"cell": {"a": 7.881, "b": 3.859, "c": 7.867, "beta": 102.65}, "sites": [["Ir", "4i", 0.3344, 0, 0.7795], ["Cu", "2a", 0, 0, 0], ["Cu", "4i", 0.3325, 0, 0.442], ["Zn", "4i", 0.0043, 0, 0.3366], ["Zn", "4i", 0.3327, 0, 0.111]], "relaxed_in": "r²SCAN", "starting_structure": "a calculated one from the Alexandria database"}, "values": {"mean_charges_e": {"Ir": -0.96, "Cu": 0.09, "Zn": 0.41}, "charges_of_unlike_sites_e": {"Cu1": 0.13, "Cu2": 0.08}, "mean_basin_volumes_Å3": {"Ir": 19.1, "Cu": 11.6, "Zn": 11.0}}, "ground_state": {"method": "r²SCAN", "program": "our DFT code", "energy_above_hull_meV_per_atom": 57, "magnetic_order": "none"}, "run_times": {"this_property": ["Our DFT code, r²SCAN single point with Bader charges (9 atoms, 768 k-points): 18 s on 16 vCPUs (AMD EPYC)."]}}